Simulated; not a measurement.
{"formula": "C10H7N3S2", "space_group": "P2_1/m", "property": "Bader charges", "method": {"name": "r²SCAN+rVV10, with Bader's analysis of the density", "program": "our DFT code", "known_error": "In our tests on over 100 crystals, our DFT code's and VASP's mean charges of an element differed by 0.01 e in the median, and by about 0.3 e at most, in perchlorates, where our DFT code's match a calculation with all the electrons."}, "notes": ["Sites are numbered by element in the order of the structure's list, and are given only where an element's atoms differ by 0.05 e or more.", "A Bader charge is not an oxidation state: in a salt it's usually smaller, and in an alloy it also counts how the atoms share the space.", "Our own script averages the atoms' charges, and gives any maximum of the density on a bond between two like atoms of a non-metal or metalloid to those atoms.", "The remaining notes are on the crystal's structure and ground state.", "In a crystal of molecules, the gap in r²SCAN+rVV10 was typically 35 to 45% narrower than by G₀W₀ in our tests."], "structure": {"cell": {"a": 5.627, "b": 6.899, "c": 12.923, "beta": 98.4}, "sites": [["C", "2e", 0.0193, 0.25, 0.0696], ["C", "2e", 0.1927, 0.25, 0.9123], ["C", "2e", 0.2074, 0.25, 0.2761], ["C", "2e", 0.3388, 0.25, 0.8257], ["C", "2e", 0.6318, 0.25, 0.4138], ["C", "2e", 0.8495, 0.25, 0.4855], ["C", "4f", 0.3129, 0.0739, 0.3101], ["C", "4f", 0.4739, 0.5733, 0.621], ["H", "2e", 0.53, 0.25, 0.8547], ["H", "4f", 0.2284, 0.5605, 0.281], ["H", "4f", 0.2937, 0.1219, 0.7773], ["H", "4f", 0.3856, 0.0609, 0.5944], ["N", "2e", 0.0252, 0.25, 0.5445], ["N", "2e", 0.858, 0.25, 0.986], ["N", "2e", 0.9584, 0.25, 0.8965], ["S", "2e", 0.3127, 0.25, 0.0439], ["S", "2e", 0.9269, 0.25, 0.1928]], "relaxed_in": "r²SCAN+rVV10", "starting_structure": "a measured one from the Crystallography Open Database"}, "values": {"mean_charges_e": {"C": 0.16, "H": 0.09, "N": -0.94, "S": 0.27}, "charges_of_unlike_sites_e": {"C1": 0.32, "C2": 0.48, "C3": -0.16, "C4": -0.01, "C5": 0.07, "C6": 0.93, "C7": 0.01, "C8": -0.01, "H1": 0.09, "H2": 0.11, "H3": 0.05, "H4": 0.11, "N1": -1.28, "N2": -0.76, "N3": -0.77, "S1": 0.32, "S2": 0.22}, "mean_basin_volumes_Å3": {"C": 10.3, "H": 6.2, "N": 17.3, "S": 24.9}}, "ground_state": {"method": "r²SCAN+rVV10", "program": "our DFT code", "energy_above_hull_meV_per_atom": 294, "magnetic_order": "none"}, "notes_on_the_results": {"notes": ["The remaining notes are on the crystal's structure and ground state.", "Its volume ends 5% smaller than in the measured structure from which it began. The calculation leaves out thermal and zero-point expansion."]}, "run_times": {"this_property": ["Our DFT code, r²SCAN+rVV10 single point with Bader charges (44 atoms, 84 k-points): 28 s on 16 vCPUs (AMD EPYC)."]}}